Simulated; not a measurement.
{"formula": "Sr3TeS2", "space_group": "Immm", "property": "point defect", "of": {"defect": "Cl on S's site"}, "method": {"name": "HSE06 supercell at one k-point, with the atoms held where r²SCAN+rVV10 left them after a search in PBEsol, and corrected for its size", "program": "VASP 6.6.1, with our DFT code for the band gap and the permittivities, and pydefect 0.10.1 for the correction"}, "notes": ["Charges from +1 to −1 were calculated, in a supercell of 48 atoms whose images lie 10.8 Å apart. There, at one mean-value k-point, away from Γ, VASP relaxed ten defect structures with PBEsol, and then, with r²SCAN+rVV10, the best at each charge that the defect held. A relaxation stops, often at its first step in the second functional, once it is predicted to gain under 4 meV more in the first or 8 meV in the second, and that gain is counted. One that runs out of steps may have up to 50 meV left. The size correction (after Kumagai and Oba) uses a static permittivity of 10.6 to 14.2 by axis.", "Only the nearest neighbours are listed, so longer bonds may be left out.", "The remaining notes are on the crystal's structure and ground state.", "The gap in r²SCAN+rVV10 is typically 20 to 30% too narrow, by our tests.", "With spin–orbit coupling a gap in r²SCAN+rVV10 is usually too narrow, so it needn't be nearer the real one than the gap without."], "caution": "Some of these results are doubtful; see the notes after them.", "values": {"host_band_gap_eV": 2.65, "stable_charges": [1, 0], "transition_levels": [{"charges": "+1/0", "above_valence_band_eV": 2.61, "below_conduction_band_eV": 0.04, "kind": "shallow donor"}]}, "structure": {"cell": {"a": 4.384, "b": 6.296, "c": 13.246}, "sites": [["Sr", "2a", 0, 0, 0], ["Sr", "4i", 0, 0, 0.3176], ["Te", "2d", 0.5, 0, 0.5], ["S", "4j", 0.5, 0, 0.165]], "relaxed_in": "r²SCAN+rVV10", "starting_structure": "a calculated one from the Alexandria database"}, "ground_state": {"method": "r²SCAN+rVV10", "program": "our DFT code", "energy_above_hull_meV_per_atom": 55, "magnetic_order": "none"}, "notes_on_the_results": {"notes": ["VASP then ran HSE06 on two of the defect's structures and on the perfect cell, with the atoms held. Those are the states that were stable in r²SCAN or might become so, and the hybrid hasn't tested any other charge. The valence-band top is the perfect cell's highest level, moved by r²SCAN's step from its k-point to the true top, and the gap of 2.6 eV is HSE06's by our DFT code. These values leave out spin–orbit coupling, which narrows the ground state's gap by 0.10 eV.", "As the Fermi level rises through the gap, the defect's charge goes from +1 to 0. (+1/0) is shallow: no deeper state of its electron was found, and a hydrogen-like model with a calculated band mass of 0.4 free-electron masses binds it by roughly 0.039 eV. No negative state was found to be stable in the gap.", "Counting from the valence-band top, the study from r²SCAN+rVV10's energies, in the same gap, has (+1/0) shallow, about 0.039 eV from the conduction-band bottom by a hydrogen-like model.", "At a charge of +1, it has 6 Sr at 3.08 to 3.34 Å, where S had 6 Sr at 2.98 to 3.16 Å.", "In HSE06 some of the charge is in a band at a charge of 0, so that state is left out.", "At a charge of −1 the extra electrons spread widely from each of the search's usual starting structures that settled in PBEsol, whose conduction band lies too low. So four distorted starting structures were relaxed again at a k-point where that band lies 0.73 eV higher. None gave a settled structure with those electrons localised in the gap. A DX centre isn't ruled out.", "These further numbers aren't settled. A state at a charge of 0 isn't counted, since some of the charge is in a band. If it is counted, then by HSE06's own states, at +1 and 0, (+1/0) lies 0.04 eV below the conduction-band bottom. The energy of so spread an electron depends on the cell. At its one k-point, the perfect crystal's lowest empty level lies 0.20 eV above the conduction-band bottom, and the electron gains up to 0.09 eV by exchange with itself.", "A shallow level's depth isn't the hybrid's own, since the model takes its mass and permittivity from the study in r²SCAN. HSE06 often makes so wide a gap too narrow, by a few tenths of an eV or, in the widest, by over 2 eV, so levels may lie further from one edge or both than is given, and one just inside the true gap may be missed."], "on_the_method": {"known_error": "Twenty donors' levels were 0.13 eV from measured ones on average, but the eight deeper than 0.1 eV were 0.3 off and the worst 1.2."}}, "run_times": {"this_property": ["Our DFT code, r²SCAN single point, 2 runs (6 atoms): 6 s (48 k-points) and 10 s (192 k-points) on 4 vCPUs (AMD EPYC).", "Our DFT code, r²SCAN single point with band energies, 3 runs (6 atoms): from 8 s (48 k-points, bands at 24 k-points) to 13 s (48 k-points, bands at 78 k-points) on 4 vCPUs, summing to 31 s.", "Our DFT code, HSE06 single point with band energies (6 atoms, 48 k-points, bands at 2 k-points): 45 s on 16 vCPUs (Intel Xeon).", "Our DFT code, r²SCAN DFPT Γ-point phonons, permittivity and Born charges with their ground state (6 atoms, 72 k-points, further k-points of its own for the field's response): 37 s on 16 vCPUs (Intel Xeon).", "pydefect, finite-size charge corrections, 10 runs: 1 to 3 s each on 4 vCPUs, summing to 20 s.", "Its runs, timed or not, include those on the perfect crystal, and the semilocal search for the defect's structures."]}}